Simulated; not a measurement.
{"formula": "Na2TlCdF8", "space_group": "Pmmm", "property": "Bader charges", "method": {"name": "r²SCAN, with Bader's analysis of the density", "program": "our DFT code", "known_error": "In our tests on over 100 crystals, our DFT code's and VASP's mean charges of an element differed by 0.01 e in the median, and by about 0.3 e at most, in perchlorates, where our DFT code's match a calculation with all the electrons."}, "notes": ["Sites are numbered by element in the order of the structure's list, and are given only where an element's atoms differ by 0.05 e or more.", "A Bader charge is not an oxidation state: in a salt it's usually smaller, and in an alloy it also counts how the atoms share the space.", "Our own script averages the atoms' charges, and gives any maximum of the density on a bond between two like atoms of a non-metal or metalloid to those atoms.", "Electrons between the atoms, as in an electride, count as an atom's unless the density has a maximum there.", "The values leave out spin–orbit coupling.", "The remaining notes are on the crystal's structure and ground state.", "Without a U, r²SCAN can turn an insulating oxide or halide with moments into a metal.", "r²SCAN can give a metal moments that are too large, or that the real one lacks, and can choose the wrong order."], "caution": "The crystal's structure or ground state is in some doubt; see the notes after the results.", "values": {"mean_charges_e": {"Na": 0.91, "Tl": 1.98, "Cd": 1.6, "F": -0.68}, "charges_of_unlike_sites_e": {"F1": -0.7, "F2": -0.63, "F3": -0.69}, "mean_basin_volumes_Å3": {"Na": 7.8, "Tl": 14.1, "Cd": 13.1, "F": 13.8}}, "structure": {"cell": {"a": 3.756, "b": 5.473, "c": 7.498}, "sites": [["Na", "2q", 0, 0, 0.2507], ["Tl", "1f", 0.5, 0.5, 0], ["Cd", "1h", 0.5, 0.5, 0.5], ["F", "2m", 0, 0.2637, 0], ["F", "2n", 0, 0.2657, 0.5], ["F", "4v", 0.5, 0.2626, 0.2458]], "relaxed_in": "r²SCAN", "starting_structure": "a calculated one from the Alexandria database"}, "ground_state": {"method": "r²SCAN", "program": "our DFT code", "energy_above_hull_meV_per_atom": 50, "magnetic_order": "ferromagnetic", "kind_of_order_is_decided_in_this_method": false}, "notes_on_the_results": {"notes": ["The remaining notes are on the crystal's structure and ground state.", "The magnetic order is undecided, since the lowest states are too close to rank with confidence.", "The ground state's Fermi level lies about 0.2 eV below a gap of about 3.3 eV, with 1 hole between them for every 12 atoms."]}, "run_times": {"this_property": ["Our DFT code, r²SCAN single point with Bader charges (12 atoms, 672 k-points, spin-polarised): 55 s on 16 vCPUs (Intel Xeon)."]}}